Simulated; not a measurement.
{"formula": "LaAg2Zn2", "space_group": "I4/mmm", "property": "relaxed structure and formation energy", "method": {"name": "r²SCAN", "program": "dft", "known_error": "On alloys and other crystals with few anions or none in our tests, it missed measured formation enthalpies by 0.05 eV per atom and volumes by 1.5% on average. Its competing phases and elements may have used any of our builds. Put on one zero, their energies agreed within 0.13 meV per atom in nine of ten, but about one magnetic run in fifty ended in another state."}, "notes": ["A learned potential took the relaxation's first steps, and DFT finished it. No distortion of lower symmetry was looked for, except any that an order of spins or orbitals brings, so the crystal may be unstable against one.", "The hull is built from a list of measured and predicted phases of these elements, in the same method. Most of those were relaxed by a learned potential and then loosely by DFT, which in a few left the potential's cell as it was.", "In our tests the cohesive energies of 22 transition metals missed by 0.4 eV per atom on average, and a compound carries its elements' errors in proportion.", "The states at the Fermi level are averaged over about 0.1 eV.", "The formation energy is relative to double hcp La, fcc Ag and hcp Zn.", "Our list of phases has no other structure of this formula, so none was compared."], "values": {"formation_energy_eV_per_atom": -0.259, "energy_above_hull_meV_per_atom": 47, "cohesive_energy_eV_per_atom": 2.78, "band_gap_eV": 0.0, "states_at_fermi_level_per_eV_per_atom": 0.7, "unenhanced_sommerfeld_coefficient_mJ_per_K2_per_mol_of_atoms": 1.66, "density_g_per_cm3": 7.75, "volume_Å3_per_atom": 20.8, "magnetic_order": "none", "list_of_orders": [{"order": "parallel spins", "energy_meV_per_magnetic_atom": -1.9}, {"order": "no moments", "energy_meV_per_magnetic_atom": 0}], "dimensions_of_bonding": 3, "is_polar": false, "nearest_neighbours_Å": {"Zn–Zn": 2.52, "Ag–Zn": 2.65, "La–Zn": 3.3}, "neighbours": {"La": "8 Zn at 3.30 Å and 8 Ag at 3.53 Å", "Ag": "4 Zn at 2.65 Å, 4 Ag at 3.05 Å and 4 La at 3.53 Å [distorted cuboctahedron]", "Zn": "1 Zn at 2.52 Å, 4 Ag at 2.65 Å and 4 La at 3.30 Å"}, "lowest_mixture_of_other_formulas": [{"formula": "La14Ag51", "space_group": "P-6", "share_of_atoms": 0.426, "formation_energy_eV_per_atom": -0.253, "structure_is_from": "the Materials Project"}, {"formula": "LaZn4", "space_group": "Cmcm", "share_of_atoms": 0.377, "formation_energy_eV_per_atom": -0.372, "structure_is_from": "the Materials Project"}, {"formula": "LaAg2Zn3", "space_group": "P6/mmm", "share_of_atoms": 0.197, "formation_energy_eV_per_atom": -0.294, "structure_is_from": "OQMD"}], "energy_above_that_mixture_meV_per_atom": 47}, "structure": {"cell": {"a": 4.316, "c": 11.162}, "sites": [["La", "2a", 0, 0, 0], ["Ag", "4d", 0, 0.5, 0.25], ["Zn", "4e", 0, 0, 0.3872]], "relaxed_in": "r²SCAN", "before_relaxation": {"source": "a calculated one from the Open Quantum Materials Database", "space_group": "I4/mmm", "cell": {"a": 4.34, "c": 11.27}, "sites": [["La", "2a", 0, 0, 0], ["Ag", "4d", 0, 0.5, 0.25], ["Zn", "4e", 0, 0, 0.3882]]}}, "notes_on_the_results": {"notes": ["This is the lowest state found from six collinear starts. The list's distances and energies, per La, are from rougher runs with fewer k-points, on the structure relaxed from parallel spins. The differences below zero are too small for those runs to tell, and the lowest had no final run."]}, "run_times": {"relaxation_and_ground_state": ["The learned potential PET-MAD, first guess at the structure, which DFT may not use (5 atoms): 14 s on 4 vCPUs (AMD EPYC).", "r²SCAN single point, 9 runs: from 4 s (5 atoms, 288 k-points, light settings) to 1.8 min (10 atoms, 144 k-points, spin-polarised, light settings) on 4 vCPUs, summing to 4.7 min.", "r²SCAN single point (10 atoms, 144 k-points, spin-polarised, light settings): 34 s on 16 vCPUs (Intel Xeon).", "r²SCAN relaxation, 2 runs (5 atoms, 400 k-points, spin-polarised, 6 steps): 42 to 55 s each on 4 vCPUs (Intel Xeon).", "r²SCAN single point with band energies (5 atoms, 512 k-points, bands at 184 k-points): 16 s on 4 vCPUs (Intel Xeon).", "Together these used 36 vCPU-minutes."]}}